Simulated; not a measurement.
{"molecule": "Sc(OH)2", "what": "How dihydroxoscandium ionises, takes up an electron and breaks into ions, in the gas", "formula": "H2O2Sc", "ligands": {"OH": "hydroxo"}, "about": "Each species is calculated as one molecule in vacuum, in its lowest form found. Molecules are chosen to fill series, and some have never been made.", "series": ["The ions of M(OH)2, in the gas", "The ions of ScX2, in the gas", "The ions of Sc(OH)ₙ, in the gas", "Ions by the loss of OH from M(OH)2, in the gas", "Ions by the loss of X from ScX2, in the gas", "Ions by the loss of OH from Sc(OH)ₙ, in the gas"], "method": {"program": "PySCF 2.15.1, with density fitting. Our own code converges most of its orbitals, by direct minimisation, moves the atoms, and does some of its sums in a faster order.", "structures": "Relaxed in ωB97X-D3(BJ) and def2-TZVP (def2-SVP on C and H past 12 atoms), with core potentials beyond Kr, and with diffuse s and p functions for an anion. Differences of its forces gave the harmonic vibrations. Hirshfeld's charges and spins rest on spherical, spin-restricted Hartree–Fock atoms in their ground configurations, with fractional fillings.", "search": "A neutral's shapes, conformers and spins were searched with the learned potential OrbMol-v2, and then with DFT. Each ion was relaxed in its likely spins, first in def2-SVP, from the neutral's structure, from forms that the potential proposed and, with up to 8 atoms, from stretched and bent ones. It's the lowest form that any start reached, even if its bonds changed. Other isomers weren't searched for, and may lie lower.", "energies": "Differences of single points on those structures, with all electrons and scalar relativity (X2C), in x2c-TZVPPall with diffuse s, p and d functions (on H, x2c-TZVPall with a diffuse s). Each electronic state is the lowest found in ωB97X-D3(BJ), and the other methods start from it. Open shells are unrestricted, and so is a singlet where that was found to lower it. The main method is ωB97M-V, whose VV10 term is added after convergence, and B2GP-PLYP is a double hybrid. Each species has the spin that is lowest in ωB97M-V, unless all three other functionals put another lower. PBE0, and r²SCAN more so, tend to spread a hole or an extra electron too widely, which makes such ions too stable. An anion counts only if it holds its electron, in ωB97M-V and at its own structure, since the energy of one that doesn't depends on the basis.", "CCSD(T)": "On BHandHLYP's determinant of the same state, in x2c-QZVPPall with diffuse s to f functions (on H, x2c-TZVPPall with diffuse s and p). The empty orbitals are cut to the natural ones with fillings over about 10⁻⁴, and MP2 adds the rest. The valence is correlated, with the outer core of groups 1 to 12 and the filled d shell of groups 13 and 14. It isn't extrapolated to a complete basis.", "shared_terms": "Every method's value includes the same spin–orbit shift, from two-component X2C with Boettger's screening, in a split-valence basis, with 30% exact and 70% non-collinear Slater exchange, whose spin part is scaled where a transition metal's spin would otherwise change. In tests that scaling itself lowered a state by up to 0.14 eV (2% of an ionisation energy), and which states had it isn't recorded. The shift can also miss much of a degenerate level's lowering, which matters most in small radicals of heavy metals. Adiabatic values and thresholds are for 0 K, with the same unscaled zero-point energies. Vertical ones have none. An affinity is positive where the anion lies below the neutral.", "neutrals_whose_search_was_refined_in_PBE0-D3(BJ)_in_dft": ["Sc(OH)2", "OH"]}, "checks_against_measurements": ["On 24 measured vertical ionisation energies of transition metals' compounds (d⁰ and d¹⁰ halides and oxides, metallocenes and two carbonyls), ωB97M-V is off by a mean of 0.22 eV (2.3%), which passes the limit of 5% that was set beforehand, as do its trends. It had no case like this one, so this counts as unchecked.", "On 23 measured adiabatic ionisation energies of transition metals' compounds (small oxides, carbonyls, Cp compounds and three monofluorides), ωB97M-V is off by a mean of 0.22 eV (2.9%), which passes the limit of 5% that was set beforehand, as do its trends. It had no case like this one, so this counts as unchecked.", "On 36 measured adiabatic electron affinities of transition metals' compounds (mostly oxides and carbonyls, with only two halides), ωB97M-V is off by a mean of 0.20 eV (9.8%), which passes the limit of 12% that was set beforehand, as do its trends. It had no case like this one, so this counts as unchecked.", "On 14 measured vertical detachment energies (two thirds of them of metal halides' closed-shell anions), ωB97M-V is off by a mean of 0.13 eV (2.7%), but that is too few to judge. It gave no value for 1 more. Its mean signed error is -2.0%, and its largest is 0.22 eV. Its differences between related molecules are 17% off, and 5 of the 5 that are clearly not zero have the right sign. The other methods' mean errors are PBE0-D3(BJ) 11.1% on 14, r²SCAN-D4 15.0% on 14, B2GP-PLYP-D3(BJ) 5.4% on 14, CCSD(T) 1.2% on 14.", "On 16 measured thresholds of dissociative ionisation (of halomethanes, three hydrides and three carbonyls), ωB97M-V is off by a mean of 0.25 eV (2.1%), which passes the limit of 3% that was set beforehand, as do its trends. It had no case like this one, so this counts as unchecked.", "Vertical affinities and the other thresholds have no check of their own."], "check_of_the_search": "120 of these molecules, of up to 25 atoms, were drawn at random and calculated again from other starts, with twice the search. Of 63 main-group ones, 59 kept their ionisation energies and adiabatic affinity within 0.05 eV (about 0.5% of an ionisation energy), and in 1 a value changed by over 0.2 eV or only one search found the ion. Of 57 with a transition metal, 54 kept their ionisation energies and adiabatic affinity within 0.05 eV (about 0.5% of an ionisation energy), and in none a value changed by over 0.2 eV or only one search found the ion.", "check_in_a_second_code": "Psi4 1.11 repeated ωB97M-V's single points for 56 small molecules drawn at random, from its own first guess and with no search for the electronic state. Of 99 adiabatic ionisation energies and affinities, 88 agree within 0.02 eV (about 0.2% of an ionisation energy, or 1% of an affinity), and 9 differ by over 0.1 eV. In 8 of those Psi4's total energies are the higher, as they would be if it stopped in a higher state. The median difference is 0.3 meV. ", "doubts": ["Some of these results are doubtful; see the notes after them."], "ionisation": {"vertical_ionisation_energy": {"eV": {"ωB97M-V": 6.07, "PBE0-D3(BJ)": 6.13, "r²SCAN-D4": 6.02, "B2GP-PLYP-D3(BJ)": 6.13, "CCSD(T)": 6.15}, "agreement": "They agree on its sign, and span 0.13 eV (2% of ωB97M-V's).", "of_which_eV": {"spin–orbit": 0.0}}, "adiabatic_ionisation_energy": {"eV": {"ωB97M-V": 5.96, "PBE0-D3(BJ)": 5.99, "r²SCAN-D4": 5.9, "B2GP-PLYP-D3(BJ)": 6.04, "CCSD(T)": 6.05}, "agreement": "They agree on its sign, and span 0.15 eV (3% of ωB97M-V's).", "of_which_eV": {"zero-point": 0.03, "spin–orbit": 0.0}}, "the_ion's_relaxation_from_the_neutral's_structure_in_ωB97M-V_eV": -0.14, "the_orbital_that_is_emptied_in_ωB97M-V": {"percent_on": {"Sc 4s": 62, "Sc 3d": 24, "beyond the free atoms' filled and partly filled shells": 14}, "rms_radius_Å": 1.8, "without_that_electron_it_is_a": "singlet"}}, "attachment": {"vertical_electron_affinity": {"eV": {"ωB97M-V": 0.57, "PBE0-D3(BJ)": 0.5, "r²SCAN-D4": 0.4, "B2GP-PLYP-D3(BJ)": 0.57, "CCSD(T)": 0.74}, "agreement": "They agree on its sign, and span 0.34 eV (60% of ωB97M-V's).", "of_which_eV": {"spin–orbit": 0.0}}, "adiabatic_electron_affinity": {"eV": {"ωB97M-V": 0.64, "PBE0-D3(BJ)": 0.55, "r²SCAN-D4": 0.46, "B2GP-PLYP-D3(BJ)": 0.63, "CCSD(T)": 0.81}, "agreement": "They agree on its sign, and span 0.35 eV (55% of ωB97M-V's).", "of_which_eV": {"zero-point": 0.05, "spin–orbit": 0.0}}, "anion's_vertical_detachment_energy": {"eV": {"ωB97M-V": 0.61, "PBE0-D3(BJ)": 0.54, "r²SCAN-D4": 0.43, "B2GP-PLYP-D3(BJ)": 0.62, "CCSD(T)": 0.81}, "agreement": "They agree on its sign, and span 0.38 eV (62% of ωB97M-V's).", "of_which_eV": {"spin–orbit": 0.0}}, "the_ion's_relaxation_from_the_neutral's_structure_in_ωB97M-V_eV": -0.02, "the_extra_electron's_orbital_in_the_relaxed_anion_in_ωB97M-V": {"percent_on": {"Sc 4s": 66, "Sc 3d": 15, "beyond the free atoms' filled and partly filled shells": 17}, "rms_radius_Å": 2.6, "without_that_electron_it_is_a": "doublet"}}, "breaking": {"a_threshold_is": "The least energy that an electron has to bring, for two parts at rest in their lowest forms. An ion can appear later than that, since no barrier or rate of breaking is calculated, and attachment happens only at the molecule's resonances, which aren't calculated either. A negative threshold means that the step gives out energy. To break a bond into neutrals or an ion pair, an electron usually has to excite the molecule first, which can take several eV more than the energy given. Only the breaks that are listed were calculated, and another, such as one within a ligand or the loss of H2 or HX, may need less.", "breaks": [{"parts": [{"species": "Sc(OH)", "name": "hydroxoscandium", "spins": {"Sc(OH)": "singlet", "Sc(OH)⁺": "doublet", "Sc(OH)⁻": "doublet"}, "in_ωB97M-V_eV": {"adiabatic ionisation energy": 6.17, "adiabatic electron affinity": 0.48}}, {"species": "OH", "name": "hydroxyl radical", "spins": {"OH": "doublet", "OH⁺": "triplet", "OH⁻": "singlet"}, "in_ωB97M-V_eV": {"adiabatic ionisation energy": 12.98, "adiabatic electron affinity": 1.7}}], "thresholds": [{"bond dissociation energy at 0 K": "Sc(OH)2 → Sc(OH) + OH", "eV": {"ωB97M-V": 5.05, "PBE0-D3(BJ)": 5.14, "r²SCAN-D4": 5.21, "B2GP-PLYP-D3(BJ)": 5.22, "CCSD(T)": 5.14}, "agreement": "They agree on its sign, and span 0.17 eV (3% of ωB97M-V's).", "of_which_eV": {"zero-point": -0.12, "spin–orbit": 0.0}}, {"dissociative ionisation": "e⁻ + Sc(OH)2 → Sc(OH)⁺ + OH + 2 e⁻", "eV": {"ωB97M-V": 11.22, "PBE0-D3(BJ)": 11.24, "r²SCAN-D4": 11.34, "B2GP-PLYP-D3(BJ)": 11.51, "CCSD(T)": 11.7}, "agreement": "They agree on its sign, and span 0.48 eV (4% of ωB97M-V's).", "of_which_eV": {"zero-point": -0.11, "spin–orbit": 0.0}, "dissociation_energy_of_Sc(OH)2⁺_into_these_in_ωB97M-V_eV": 5.26}, {"dissociative ionisation": "e⁻ + Sc(OH)2 → Sc(OH) + OH⁺ + 2 e⁻", "eV": {"ωB97M-V": 18.03, "PBE0-D3(BJ)": 18.1, "r²SCAN-D4": 18.21, "B2GP-PLYP-D3(BJ)": 18.15, "CCSD(T)": 18.07}, "agreement": "They agree on its sign, and span 0.18 eV (1% of ωB97M-V's).", "of_which_eV": {"zero-point": -0.16, "spin–orbit": 0.0}, "dissociation_energy_of_Sc(OH)2⁺_into_these_in_ωB97M-V_eV": 12.07}, {"dissociative attachment": "e⁻ + Sc(OH)2 → Sc(OH)⁻ + OH", "eV": {"ωB97M-V": 4.57, "PBE0-D3(BJ)": 4.56, "r²SCAN-D4": 4.68, "B2GP-PLYP-D3(BJ)": 4.79, "CCSD(T)": 4.76}, "agreement": "They agree on its sign, and span 0.23 eV (5% of ωB97M-V's).", "of_which_eV": {"zero-point": -0.16, "spin–orbit": 0.0}, "dissociation_energy_of_Sc(OH)2⁻_into_these_in_ωB97M-V_eV": 5.21}, {"dissociative attachment": "e⁻ + Sc(OH)2 → Sc(OH) + OH⁻", "eV": {"ωB97M-V": 3.35, "PBE0-D3(BJ)": 3.57, "r²SCAN-D4": 3.6, "B2GP-PLYP-D3(BJ)": 3.48, "CCSD(T)": 3.36}, "agreement": "They agree on its sign, and span 0.25 eV (7% of ωB97M-V's).", "of_which_eV": {"zero-point": -0.12, "spin–orbit": 0.0}, "dissociation_energy_of_Sc(OH)2⁻_into_these_in_ωB97M-V_eV": 3.98}, {"ion pair": "e⁻ + Sc(OH)2 → Sc(OH)⁺ + OH⁻ + e⁻", "eV": {"ωB97M-V": 9.51, "PBE0-D3(BJ)": 9.66, "r²SCAN-D4": 9.73, "B2GP-PLYP-D3(BJ)": 9.77, "CCSD(T)": 9.92}, "agreement": "They agree on its sign, and span 0.41 eV (4% of ωB97M-V's).", "of_which_eV": {"zero-point": -0.1, "spin–orbit": 0.0}}]}], "notes": ["In ωB97M-V the lowest dissociative ionisation here is e⁻ + Sc(OH)2 → Sc(OH)⁺ + OH + 2 e⁻, at 11.22 eV. It's the lowest in the other methods too.", "In ωB97M-V the lowest dissociative attachment here is e⁻ + Sc(OH)2 → Sc(OH) + OH⁻, at 3.35 eV. It's the lowest in the other methods too."]}, "structures": [{"species": "Sc(OH)2", "spin": "doublet", "⟨S²⟩_in_ωB97M-V": 0.75, "in_ωB97X-D3(BJ)": {"parts": [{"part": "Sc", "count": 1, "Hirshfeld_charge_e": 0.56, "Hirshfeld_spin": 0.96}, {"part": "OH", "count": 2, "distances_Å": {"Sc–O": 1.863}, "Hirshfeld_charge_e": -0.28, "Hirshfeld_spin": 0.02}], "angles_degrees": {"O–Sc–O": [132]}, "zero_point_energy_eV": 0.685, "harmonic_wavenumbers_cm⁻¹": "120 356 373 385 392 684 740 4002 4003", "atoms_Å": "Sc 0.000 0.000 0.000; O 1.560 -0.393 0.940; H 2.173 -0.681 1.611; O -1.798 -0.221 0.436; H -2.608 -0.437 0.889"}}, {"species": "Sc(OH)2⁺", "spin": "singlet", "starts_relaxed": {"by the learned potential": 26, "by DFT": 5}, "in_ωB97X-D3(BJ)": {"parts": [{"part": "Sc", "count": 1, "Hirshfeld_charge_e": 1.29}, {"part": "OH", "count": 2, "distances_Å": {"Sc–O": 1.795}, "Hirshfeld_charge_e": -0.14}], "angles_degrees": {"O–Sc–O": [122]}, "zero_point_energy_eV": 0.717, "harmonic_wavenumbers_cm⁻¹": "154 414 498 502 511 829 851 3901 3910", "atoms_Å": "Sc 0.000 0.000 0.000; O 1.458 -0.412 0.962; H 2.057 -0.707 1.653; O -1.663 -0.284 0.613; H -2.420 -0.528 1.152"}}, {"species": "Sc(OH)2⁻", "spin": "singlet", "spins_relaxed": ["singlet", "triplet"], "electronic_energies_of_other_low_spins_over_this_one_eV": {"triplet": {"ωB97M-V": 0.71, "PBE0-D3(BJ)": 0.45, "r²SCAN-D4": 0.26, "B2GP-PLYP-D3(BJ)": 0.74}}, "starts_relaxed": {"by the learned potential": 44, "by DFT": 10}, "in_ωB97X-D3(BJ)": {"parts": [{"part": "Sc", "count": 1, "Hirshfeld_charge_e": -0.31}, {"part": "OH", "count": 2, "distances_Å": {"Sc–O": 1.895}, "Hirshfeld_charge_e": -0.35}], "angles_degrees": {"O–Sc–O": [128]}, "zero_point_energy_eV": 0.633, "harmonic_wavenumbers_cm⁻¹": "97 164 176 198 236 619 661 4029 4029", "atoms_Å": "Sc 0.000 0.000 0.000; O 1.554 -0.539 0.941; H 2.099 -0.916 1.624; O -1.807 -0.217 0.526; H -2.564 -0.469 1.045"}}], "notes_on_the_results": {"doubts": ["ωB97M-V is 0.48 eV from CCSD(T) for e⁻ + Sc(OH)2 → Sc(OH)⁺ + OH + 2 e⁻ (and over 0.35 eV for 1 more threshold), so the main value is unsure.", "In ωB97M-V, Sc(OH) is a mixture of spins (⟨S²⟩ is 0.17, against 0.00 for a pure singlet), and no energy is corrected for that."]}, "run_times": ["ωB97X-D3(BJ) relaxations of a neutral species, with its vibrations, and its single points in four functionals and with spin–orbit coupling, and its ions at that structure, its Hartree–Fock orbitals and its dipole in small fields, in PySCF, 3 runs (2 to 5 atoms): 21 to 293 s each on 4 vCPUs (AMD EPYC).", "CCSD(T) in a quadruple-zeta basis, in PySCF, 3 runs (5 atoms): 28 to 165 s each on 8 vCPUs (AMD EPYC, Intel Xeon).", "search over the ions' shapes, conformers and spins, with the learned potential OrbMol-v2, 2 runs (3 to 5 atoms): 23 to 31 s each on 4 vCPUs (AMD EPYC).", "ωB97X-D3(BJ) relaxations of a cation, with its vibrations, and its single points in four functionals and with spin–orbit coupling, in PySCF, 3 runs (2 to 5 atoms): 16 to 109 s each on 4 vCPUs (AMD EPYC).", "ωB97X-D3(BJ) relaxations of an anion, with its vibrations, and its single points in four functionals and with spin–orbit coupling, in PySCF, 3 runs (2 to 5 atoms): 16 to 371 s each on 4 vCPUs (AMD EPYC).", "search over shapes, conformers and spins, with the learned potential OrbMol-v2 (3 atoms): 11 s on 4 vCPUs (AMD EPYC).", "CCSD(T) in a quadruple-zeta basis, in PySCF, 6 runs (2 to 3 atoms): 8 to 165 s each on 4 vCPUs (AMD EPYC)."]}